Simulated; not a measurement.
{"formula": "Cu2TiS3", "space_group": "Cmc2_1", "property": "Bader charges", "method": {"name": "r²SCAN, with Bader's analysis of the density", "program": "our DFT code", "known_error": "In our tests on over 100 crystals, our DFT code's and VASP's mean charges of an element differed by 0.01 e in the median, and by about 0.3 e at most, in perchlorates, where our DFT code's match a calculation with all the electrons."}, "notes": ["Sites are numbered by element in the order of the structure's list, and are given only where an element's atoms differ by 0.05 e or more.", "A Bader charge is not an oxidation state: in a salt it's usually smaller, and in an alloy it also counts how the atoms share the space.", "Our own script averages the atoms' charges, and gives any maximum of the density on a bond between two like atoms of a non-metal or metalloid to those atoms.", "The remaining notes are on the crystal's structure and ground state.", "r²SCAN puts Cu's and Ag's filled d levels too high, so such a compound's gap is typically 0.6 to 1.1 eV too narrow, and can close."], "caution": "The crystal's structure or ground state is in some doubt; see the notes after the results.", "structure": {"cell": {"a": 10.96, "b": 6.468, "c": 6.284}, "sites": [["Cu", "8b", 0.1684, 0.1668, 0], ["Ti", "4a", 0, 0.3378, 0.4685], ["S", "4a", 0, 0.3209, 0.8414], ["S", "8b", 0.1665, 0.1626, 0.3608]], "relaxed_in": "r²SCAN", "starting_structure": "a calculated one from the Alexandria database"}, "values": {"mean_charges_e": {"Cu": 0.59, "Ti": 1.75, "S": -0.98}, "charges_of_unlike_sites_e": {"S1": -1.07, "S2": -0.93}, "mean_basin_volumes_Å3": {"Cu": 13.5, "Ti": 10.6, "S": 24.6}}, "ground_state": {"method": "r²SCAN", "program": "our DFT code", "energy_above_hull_meV_per_atom": 48, "magnetic_order": "none"}, "notes_on_the_results": {"notes": ["The remaining notes are on the crystal's structure and ground state.", "Another structure of this formula, one built by analogy with a form of Cu₂TiTe₃, in space group C2/m, lies 28 meV per atom below the crystal."]}, "run_times": {"this_property": ["Our DFT code, r²SCAN single point with Bader charges (12 atoms, 180 k-points): 26 s on 4 vCPUs (AMD EPYC)."]}}